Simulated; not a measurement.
{"formula": "Na2CuMnO4", "space_group": "P2/m", "property": "effective masses", "method": {"name": "r²SCAN+U without spin–orbit coupling or phonons, as the bare bands' conductivity masses, averaged over each edge's carriers at 300 K", "program": "The DFT code and BoltzTraP2 26.3.1"}, "notes": ["A carrier's mass is the harmonic mean over directions.", "The distance to the next band is the least at one k-point, among the states within 0.1 eV of the edge.", "The moments are held in their order, which a real crystal may have lost at 300 K. Another order, even of nearly the same energy, can halve or double a heavy mass.", "These masses can depend strongly on the U, and with the same U two codes differed by a quarter in one of our tests. Real carriers in such a crystal may hop as small polarons, which are left out.", "The remaining notes are on the crystal's structure and ground state.", "r²SCAN binds monovalent Cu in oxides too weakly against divalent Cu and the metal, by about 0.1 eV for each Cu atom in our test against measurement. So it makes Cu₂O unstable against CuO and Cu, though the real one is stable.", "In our tests on oxides, the gap in r²SCAN with a U missed measured ones by 0.5 eV on average, and was about as often too wide as too narrow.", "r²SCAN+U can choose the wrong magnetic order, or give one to a crystal that really has none."], "caution": "Some of these results are doubtful; see the notes after them.", "values": {"electron_mass_mₑ": 2.6, "electron_masses_by_direction_mₑ": {"along b": 1.2, "at 2° from [101]": 3.4, "at 3° from [10−1]": 43}, "electron_density_of_states_mass_mₑ": 6.9, "effective_density_of_conduction_states_at_300_K_per_cm3": 4.6e+20, "distance_to_the_next_conduction_band_of_its_spin_eV": 0.0, "hole_mass_mₑ": 3.7, "hole_masses_by_direction_mₑ": {"at 2° from c": 1.6, "along b": 7.9, "at 2° from the normal to the bc plane": 17}, "hole_density_of_states_mass_mₑ": 5.6, "effective_density_of_valence_states_at_300_K_per_cm3": 3.3e+20, "distance_to_the_next_valence_band_of_its_spin_eV": 0.23}, "structure": {"cell": {"a": 5.882, "b": 2.801, "c": 5.974, "beta": 116.74}, "sites": [["Na", "1a", 0, 0, 0], ["Na", "1f", 0, 0.5, 0.5], ["Cu", "1e", 0.5, 0.5, 0], ["Mn", "1g", 0.5, 0, 0.5], ["O", "2m", 0.3079, 0, 0.8032], ["O", "2n", 0.2723, 0.5, 0.3153]], "relaxed_in": "r²SCAN+U (U = 1.7 eV on Mn)", "starting_structure": "a calculated one from the Alexandria database"}, "ground_state": {"method": "r²SCAN+U", "program": "dft", "energy_above_hull_meV_per_atom": 42, "magnetic_order": "antiferromagnetic"}, "notes_on_the_results": {"notes": ["The gap of these bands, 0.55 eV, is well under HSE06's, 1.94, but HSE06 can overstate the gaps of such compounds, so either may be the nearer.", "The real crystal may be a metal, without these band edges.", "The magnetic cell is twice as large as the crystal's primitive cell. That folds the bands, so the next band can be the same one, brought from another wavevector."], "on_the_method": {"known_error": "We have no test on magnets or on bands as narrow as its holes', whose masses depend strongly on the functional and the U, and whose real carriers often hop as small polarons."}}, "run_times": {"this_property": ["r²SCAN+U single point with band energies, 6 runs (16 atoms, 240 k-points, spin-polarised): from 9 s (bands at 1 k-point) to 58 s (bands at 320 k-points) on 16 vCPUs, summing to 3.4 min.", "BoltzTraP2, band interpolation and Boltzmann transport (16 atoms, 10 bands, 600 irreducible k-points): 13 s on 4 vCPUs (Intel Xeon).", "Together these used 56 vCPU-minutes."]}}